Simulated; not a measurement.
{"formula": "Co3Sn4", "space_group": "C2/m", "property": "relaxed structure and formation energy", "method": {"name": "r²SCAN", "program": "dft", "known_error": "On magnetic metals in our tests, it missed measured formation enthalpies by 0.08 eV per atom and volumes by 2% on average. Its competing phases and elements may have used one too. Put on one zero, their energies agreed within 0.13 meV per atom in nine of ten, but about one magnetic run in fifty ended in another state."}, "notes": ["A learned potential took the relaxation's first steps, and DFT finished it. No distortion of lower symmetry was looked for, except any that an order of spins or orbitals brings, so the crystal may be unstable against one.", "The values with spin–orbit coupling rest on a further run, with no atom moved and the spins started along c. All the others leave it out.", "The hull is built from a list of measured and predicted phases of these elements, in the same method. Most of those were relaxed by a learned potential and then loosely by DFT, which in a few left the potential's cell as it was.", "In our tests the cohesive energies of 22 transition metals missed by 0.4 eV per atom on average, and a compound carries its elements' errors in proportion.", "The states at the Fermi level are averaged over about 0.1 eV.", "A label such as Co1 counts that element's sites, in the structure's order.", "The formation energy is relative to ferromagnetic fcc Co (lower in r²SCAN than its usual form) and grey Sn.", "Our list of phases has no other structure of this formula, so none was compared.", "r²SCAN puts the magnetic metals Cr, Fe and Co too low in energy beside many of their compounds, so one that has been made can seem unstable, most of all where that element is among its competing phases. In our tests, the formation energies of CoSb, Co₂P, Zr₂Co, HfCo₂, FeGe, FeSi and Cr₃Si lay about 0.1 to 0.2 eV per atom above measured ones, but those of Pt's alloys with Cr or Fe (CrPt₃, FePt, FePt₃ and Fe₃Pt) lay about as far below. r²SCAN puts grey tin, the reference for Sn, about 0.1 eV per atom too far below white tin, the metal (against the real difference in Mehl et al., arXiv:2010.07168). So a metal's formation energy can be about 0.1 eV too high for each Sn atom, as our fit to measured intermetallics also finds, with a wide scatter. That changes its energy above the hull only where elemental Sn is a competing phase.", "r²SCAN can give a metal moments that are too large, or that the real one lacks, and can choose the wrong order."], "structure": {"cell": {"a": 12.385, "b": 3.99, "c": 5.271, "beta": 105.34}, "sites": [["Co", "2a", 0, 0, 0], ["Co", "4i", 0.2205, 0, 0.3632], ["Sn", "4i", 0.1692, 0, 0.8276], ["Sn", "4i", 0.4346, 0, 0.6961]], "relaxed_in": "r²SCAN", "before_relaxation": {"source": "a calculated one from the Alexandria database", "space_group": "C2/m", "cell": {"a": 12.35, "b": 4.039, "c": 5.242, "beta": 105.61}, "sites": [["Co", "2a", 0, 0, 0], ["Co", "4i", 0.2175, 0, 0.3463], ["Sn", "4i", 0.1696, 0, 0.8159], ["Sn", "4i", 0.4275, 0, 0.6927]]}}, "values": {"formation_energy_eV_per_atom": 0.07, "energy_above_hull_meV_per_atom": 70, "cohesive_energy_eV_per_atom": 3.82, "band_gap_eV": 0.0, "states_at_fermi_level_per_eV_per_atom": 0.49, "unenhanced_sommerfeld_coefficient_mJ_per_K2_per_mol_of_atoms": 1.16, "density_g_per_cm3": 8.62, "volume_Å3_per_atom": 17.94, "magnetic_order": "antiferromagnetic", "kind_of_order_is_decided_in_this_method": true, "net_moment_μB_per_formula_unit": 0.0, "formation_energy_with_spin_orbit_eV_per_atom": 0.072, "band_gap_with_spin_orbit_eV": 0.0, "states_at_fermi_level_with_spin_orbit_per_eV_per_atom": 0.5, "dimensions_of_bonding": 3, "is_polar": false, "nearest_neighbours_Å": {"Co–Co": 2.46, "Co–Sn": 2.5}, "neighbours": {"Co1": "6 Sn (2 at 2.50 and 4 at 2.55 Å) and 2 Co at 2.89 Å", "Co2": "3 Co (2 at 2.46 and 1 at 2.89 Å) and 7 Sn at 2.69 to 2.77 Å", "Sn1": "5 Co at 2.50 to 2.75 Å and 2 Sn at 3.06 Å", "Sn2": "5 Co (2 at 2.55, 2 at 2.73 and 1 at 2.77 Å) and 2 Sn at 2.94 and 3.19 Å"}, "lowest_mixture_of_other_formulas": [{"formula": "Sn", "share_of_atoms": 0.571}, {"formula": "Co", "share_of_atoms": 0.429}], "energy_above_that_mixture_meV_per_atom": 70}, "notes_on_the_results": {"notes": ["The relaxed crystal is itself among the listed phases, one built by analogy with a form of Ni₃Sn₄."]}, "run_times": {"relaxation_and_ground_state": ["The learned potential PET-OMat, first guess at the structure, which DFT may not use (7 atoms): 9 s on 4 vCPUs (AMD EPYC).", "r²SCAN single point, 5 runs (7 atoms): from 10 s (80 k-points, spin-polarised) to 45 s (280 k-points, spin-polarised, light settings) on 4 vCPUs, summing to 2.0 min.", "r²SCAN single point, 12 runs (spin-polarised): from 10 s (14 atoms, 144 k-points, light settings) to 24 s (14 atoms, 400 k-points) on 16 vCPUs (AMD EPYC), summing to 3.1 min.", "r²SCAN relaxation, 7 runs (spin-polarised): from 21 s (14 atoms, 144 k-points, 6 steps) to 72 s (7 atoms, 768 k-points, 10 steps) on 16 vCPUs (AMD EPYC), summing to 5.2 min.", "r²SCAN single point (14 atoms, 144 k-points, spin-polarised, light settings): 16 s on 16 vCPUs (AMD EPYC).", "r²SCAN single point with band energies (14 atoms, 400 k-points, bands at 239 k-points, spin-polarised): 52 s on 16 vCPUs (AMD EPYC).", "r²SCAN single point with density of states (14 atoms, 108 k-points, 864-point k-mesh for the density of states, spin-polarised): 37 s on 16 vCPUs (AMD EPYC).", "r²SCAN+SOC single point with density of states (14 atoms, 108 k-points, 864-point k-mesh for the density of states): 13 min on 16 vCPUs (AMD EPYC).", "Together these used 6.2 vCPU-hours."]}}